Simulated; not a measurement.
{"formula": "Tm3FeSi3", "space_group": "C2/m", "property": "Bader charges", "method": {"name": "r²SCAN, with Bader's analysis of the density", "program": "our DFT code", "known_error": "In our tests on ten compounds of lanthanides with 4f in the core, our DFT code's charge on the lanthanide was 0.03 to 0.08 e higher than VASP's, and no other element's differed by more."}, "notes": ["Sites are numbered by element in the order of the structure's list, and are given only where an element's atoms differ by 0.05 e or more.", "A Bader charge is not an oxidation state: in a salt it's usually smaller, and in an alloy it also counts how the atoms share the space.", "Our own script averages the atoms' charges, and gives any maximum of the density on a bond between two like atoms of a non-metal or metalloid to those atoms.", "Electrons between the atoms, as in an electride, count as an atom's unless the density has a maximum there.", "The remaining notes are on the crystal's structure and ground state.", "Tm is calculated as trivalent, with its 4f electrons held in the core, so their moment and levels are left out. Its PAW file is pslibrary's, regenerated with an added f projector that was set by agreement with VASP.", "r²SCAN puts the magnetic metals Cr, Fe and Co too low in energy beside many of their compounds, so one that has been made can seem unstable, most of all where that element is among its competing phases.", "r²SCAN can give a metal moments that are too large, or that the real one lacks, and can choose the wrong order."], "caution": "The crystal's structure or ground state is in some doubt; see the notes after the results.", "values": {"mean_charges_e": {"Tm": 1.46, "Fe": -0.38, "Si": -1.34}, "charges_of_unlike_sites_e": {"Tm1": 1.5, "Tm2": 1.42, "Tm3": 1.46, "Si1": -0.97, "Si2": -1.5, "Si3": -1.54}, "mean_basin_volumes_Å3": {"Tm": 16.2, "Fe": 15.4, "Si": 23.1}}, "structure": {"cell": {"a": 10.324, "b": 4.131, "c": 13.37, "beta": 110.77}, "sites": [["Tm", "4i", 0.0256, 0, 0.3786], ["Tm", "4i", 0.1015, 0, 0.9208], ["Tm", "4i", 0.2474, 0, 0.2277], ["Fe", "4i", 0.2547, 0, 0.5901], ["Si", "4i", 0.362, 0, 0.4566], ["Si", "4i", 0.3856, 0, 0.9247], ["Si", "4i", 0.451, 0, 0.7625]], "relaxed_in": "r²SCAN", "starting_structure": "a calculated one from the Materials Project"}, "ground_state": {"method": "r²SCAN", "program": "our DFT code", "energy_above_hull_meV_per_atom": 2, "magnetic_order_without_4f_moments": "antiferromagnetic"}, "notes_on_the_results": {"notes": ["The remaining notes are on the crystal's structure and ground state.", "In its magnetic order, a distortion shifts atoms by up to 0.02 Å, which is averaged out in the structure that is given."]}, "run_times": {"this_property": ["Our DFT code, r²SCAN single point with Bader charges (28 atoms, 192 k-points, spin-polarised): 3.1 min on 16 vCPUs (AMD EPYC)."]}}